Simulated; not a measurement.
{"material": "amorphous SiO₂/largely crystalline HfO₂ with an oxide layer of 75% Mg and 25% Ba", "family": "dipole layers between amorphous silica and largely crystalline hafnia", "design": {"dopant": "Mg", "codopant": "Ba", "share": 25}, "added_cations_1e14_per_cm2": {"Ba": 1.81, "Mg": 5.44}, "method": "Learned potentials made this structure. NEP89 quenched the two films, and PET-MAD relaxed them, and then, with every mass set to 25 u, melted the middle of the stack at 5000 K, held it at 3200 K for 4.5 ps, cooled it to 1400 K in 9 ps and then to 100 K, and relaxed it. r²SCAN at 500 eV (PAW, Γ point, dipole correction) then relaxed it for up to 12 steps, towards 0.12 eV/Å. Atoms tagged 0 stayed where the potentials put them, and those tagged 2 moved as one body. The undoped stacks' and crystalline oxides' values were calculated beforehand in the DFT code, with the same PAW files. A threshold shift is the vacuum step of a blank, which is the same stack with a layer of HfO₂, less this stack's.", "check_against_measurements": "This method missed its check: for six elements, differences between mean shifts were 0.32 V off, where 0.25 was allowed and predicting no change gives 0.44. That supports a large change's direction, and not its size. The other quantities are unchecked. No measured shift was compared for Ba.", "limits": "There is no silicon channel, gate metal or fixed charge, and the layer was put at the interface by hand. The potentials have no explicit long-range electrostatics. PET-MAD's energies favour large dipoles more than r²SCAN's do, so it probably exaggerates differences between layers. The slab's free faces can set its gap. The melt's height is fixed by an assumed volume for each oxide, which the added thickness mostly repeats.", "note": "This is one small glass. Its step scatters from glass to glass by 0.6 to 1.2 V, depending on the layer, so only the mean of many is a prediction. A state's shares are as the DFT code divides it among the atoms, and another division would give other shares.", "zero_of_the_shifts": "The blank only adds HfO₂ to HfO₂, which should shift nothing, yet its vacuum step lies 0.26 ± 0.05 V from that of the stack with no layer, for an unknown cause. So the zero of these shifts is unsure by about that much, and those from the blank were mostly more negative than the measured ones.", "threshold_shift_of_all_cells_V": {"mean": -0.705, "standard_error": 0.079, "cells": 128, "mean_from_the_stack_with_no_layer": -0.441}, "r2SCAN": {"vacuum_step_hafnia_less_silica_eV": -0.191, "slab_gap_eV": 4.441, "highest_filled_state_shares": {"O": 0.95, "Si": 0.0, "Hf": 0.05, "Mg": 0.0, "Ba": 0.0}, "lowest_empty_state_shares": {"O": 0.61, "Si": 0.1, "Hf": 0.19, "Mg": 0.08, "Ba": 0.02}, "threshold_shift_V": -1.733, "largest_force_left_eV_per_angstrom": 0.099, "dopants": {"Ba": {"effective_coordination_number": 5.96, "oxygen_bond_angstrom": 2.763, "share_of_its_oxygens_on_Si": 0.69, "share_of_its_oxygens_on_Hf": 0.46}, "Mg": {"effective_coordination_number": 4.43, "oxygen_bond_angstrom": 2.025, "share_of_its_oxygens_on_Si": 0.35, "share_of_its_oxygens_on_Hf": 0.65}}, "Si_O_Si_bridges": 43, "oxygens_on_one_Si": 10, "O_O_bonds": 0}, "structure_from_the_learned_potentials": {"cell_angstrom": [10.5, 10.5, 28.0], "elements": "O O O O O Si O Si O O O O Si O Si O Si O Si O O O O Si O Si Si Si O Si O O O Si O Si Si O Si Si O O Si O O Si O Si O O O O O O O Si Si O O O O Si O O O O O O Si O O Si O O O O Hf O Hf Hf Hf Hf O O O O O O O Hf O O O O O O Hf O Hf Hf O O O O O O Hf O O O O Hf O Hf O O O Hf O Hf O O O O Hf O O O O O Hf Hf Hf O O Hf Hf O O Hf O Hf Hf Hf Mg Mg O Mg O O O O O O Mg Mg Ba Ba Mg O", "tags": "1110100010101001100111111110100100011111110100100011001110100000010000101121112222212122212111212212111121221121212122222211221222121111121121121111111111111111", "positions_angstrom": [[3.805, 1.98, 9.719], [2.711, 7.775, 9.836], [4.037, 4.257, 14.064], [7.817, 4.798, 7.795], [0.922, 5.086, 11.216], [1.522, 1.25, 6.045], [5.402, 3.393, 7.538], [4.64, 0.647, 6.176], [0.694, 5.739, 13.966], [2.52, 8.545, 5.225], [4.034, 4.517, 9.602], [1.077, 5.396, 6.525], [4.398, 0.586, 9.202], [9.558, 6.74, 7.757], [8.636, 4.002, 6.639], [9.296, 1.217, 9.107], [3.176, 7.467, 11.418], [3.071, 0.876, 5.931], [10.462, 2.067, 8.398], [6.988, 8.306, 17.096], [4.388, 8.475, 11.773], [8.825, 5.561, 12.26], [5.368, 3.247, 11.552], [9.947, 5.743, 11.156], [0.392, 0.151, 11.025], [8.554, 7.993, 10.517], [1.706, 6.998, 13.914], [1.106, 8.886, 5.942], [10.015, 7.326, 10.804], [4.436, 5.568, 5.543], [0.708, 10.421, 5.482], [0.782, 2.715, 9.731], [4.964, 9.688, 5.542], [10.241, 6.297, 6.337], [1.336, 2.779, 5.439], [7.615, 9.956, 12.589], [4.704, 10.061, 11.798], [8.302, 0.54, 11.535], [4.056, 3.305, 10.724], [9.444, 0.191, 10.369], [3.871, 6.054, 11.967], [9.376, 4.925, 9.82], [2.011, 4.146, 6.071], [8.858, 9.332, 9.703], [1.316, 8.785, 7.569], [4.153, 4.334, 8.023], [2.597, 3.127, 11.493], [5.995, 3.208, 6.014], [0.04, 7.7, 5.559], [4.352, 5.691, 7.164], [1.891, 7.685, 12.434], [7.82, 8.418, 11.946], [7.597, 3.036, 5.908], [9.241, 5.176, 5.67], [2.954, 10.259, 9.109], [1.016, 3.464, 11.242], [4.376, 5.735, 13.525], [9.753, 3.099, 7.38], [7.736, 6.922, 9.591], [5.626, 4.54, 5.149], [3.855, 8.33, 7.464], [4.02, 8.399, 5.834], [4.667, 7.1, 5.098], [5.421, 1.825, 5.41], [1.115, 1.322, 7.59], [5.336, 10.396, 10.289], [2.792, 3.655, 7.425], [5.012, 0.698, 7.76], [2.661, 8.774, 8.486], [3.067, 4.83, 5.029], [3.358, 0.359, 12.078], [8.626, 5.834, 8.725], [3.27, 6.634, 14.418], [3.198, 3.134, 17.923], [2.222, 2.092, 22.969], [4.208, 5.679, 16.905], [4.122, 9.772, 18.859], [5.716, 8.487, 19.213], [7.472, 8.49, 22.542], [2.22, 5.903, 21.447], [0.472, 8.491, 22.545], [0.472, 3.239, 22.544], [7.472, 7.016, 21.154], [9.12, 0.518, 19.262], [0.471, 9.741, 20.96], [9.709, 5.01, 16.828], [0.472, 1.768, 21.155], [5.723, 7.344, 22.968], [0.472, 4.491, 20.962], [5.512, 7.057, 17.778], [9.22, 9.784, 22.916], [0.592, 6.948, 17.685], [0.47, 2.804, 18.2], [7.118, 5.718, 17.203], [9.221, 2.092, 22.968], [8.329, 10.138, 13.994], [3.972, 8.489, 22.546], [7.471, 1.767, 21.154], [3.438, 3.762, 15.922], [5.721, 5.903, 21.446], [5.924, 6.038, 13.968], [4.152, 0.643, 17.38], [5.696, 5.786, 19.331], [5.454, 3.125, 16.13], [2.221, 7.343, 22.971], [3.651, 8.166, 17.64], [5.721, 0.654, 21.444], [9.222, 7.342, 22.97], [7.574, 0.396, 17.072], [2.278, 5.577, 19.25], [3.97, 4.489, 20.963], [7.498, 9.603, 18.794], [7.471, 9.74, 20.958], [2.314, 6.857, 16.695], [3.97, 9.739, 20.961], [9.886, 2.372, 15.527], [2.219, 9.784, 22.919], [2.221, 0.654, 21.445], [0.472, 7.017, 21.155], [9.222, 0.655, 21.443], [5.722, 2.094, 22.969], [5.721, 4.535, 22.921], [0.456, 0.275, 17.169], [9.175, 5.524, 19.247], [7.472, 3.239, 22.545], [3.972, 1.767, 21.156], [5.834, 0.493, 19.282], [3.971, 7.016, 21.158], [7.469, 4.49, 20.961], [2.219, 4.534, 22.921], [7.321, 4.478, 18.874], [9.222, 5.904, 21.446], [5.929, 1.87, 17.622], [5.696, 3.256, 18.988], [1.43, 7.97, 15.193], [10.114, 4.321, 15.047], [2.149, 1.502, 17.567], [9.221, 4.533, 22.918], [7.871, 2.898, 17.788], [9.444, 1.638, 17.397], [5.722, 9.785, 22.918], [0.568, 4.865, 18.526], [8.963, 6.927, 17.171], [3.972, 3.239, 22.546], [2.119, 0.958, 10.672], [7.947, 6.471, 13.738], [2.25, 0.156, 19.224], [4.024, 4.483, 19.02], [8.715, 7.506, 15.315], [2.361, 2.087, 15.64], [8.223, 4.576, 14.582], [6.021, 10.273, 12.754], [9.145, 8.478, 18.508], [0.101, 2.854, 12.407], [7.856, 9.339, 15.66], [0.221, 9.698, 18.935], [0.762, 0.647, 13.941], [7.705, 3.166, 12.256], [6.485, 4.704, 15.504], [1.734, 4.888, 16.396]]}, "structure_after_r2SCAN": {"cell_angstrom": [10.5, 10.5, 28.0], "elements": "O O O O O Si O Si O O O O Si O Si O Si O Si O O O O Si O Si Si Si O Si O O O Si O Si Si O Si Si O O Si O O Si O Si O O O O O O O Si Si O O O O Si O O O O O O Si O O Si O O O O Hf O Hf Hf Hf Hf O O O O O O O Hf O O O O O O Hf O Hf Hf O O O O O O Hf O O O O Hf O Hf O O O Hf O Hf O O O O Hf O O O O O Hf Hf Hf O O Hf Hf O O Hf O Hf Hf Hf Mg Mg O Mg O O O O O O Mg Mg Ba Ba Mg O", "tags": "1110100010101001100111111110100100011111110100100011001110100000010000101121112222212122212111212212111121221121212122222211221222121111121121121111111111111111", "positions_angstrom": [[3.749, 1.98, 9.669], [2.693, 7.759, 9.784], [3.779, 4.121, 13.72], [7.817, 4.798, 7.795], [0.973, 5.137, 11.07], [1.522, 1.25, 6.045], [5.402, 3.393, 7.538], [4.64, 0.647, 6.176], [0.581, 5.707, 13.658], [2.52, 8.545, 5.225], [4.031, 4.506, 9.597], [1.077, 5.396, 6.525], [4.375, 0.588, 9.193], [9.558, 6.74, 7.757], [8.636, 4.002, 6.639], [9.26, 1.219, 9.041], [3.162, 7.485, 11.353], [3.071, 0.876, 5.931], [10.462, 2.067, 8.398], [6.789, 8.063, 16.674], [4.386, 8.476, 11.712], [8.773, 5.598, 12.083], [5.328, 3.174, 11.512], [9.989, 5.787, 11.101], [0.349, 0.134, 10.929], [8.519, 7.988, 10.421], [1.607, 6.935, 13.757], [1.106, 8.886, 5.942], [10.002, 7.362, 10.718], [4.436, 5.568, 5.543], [0.708, 10.421, 5.482], [0.73, 2.712, 9.743], [4.964, 9.688, 5.542], [10.241, 6.297, 6.337], [1.336, 2.779, 5.439], [7.585, 9.933, 12.467], [4.689, 10.065, 11.781], [8.243, 0.509, 11.395], [4.015, 3.275, 10.696], [9.405, 0.15, 10.264], [3.816, 6.05, 11.822], [9.411, 4.922, 9.775], [2.011, 4.146, 6.071], [8.849, 9.302, 9.564], [1.316, 8.785, 7.569], [4.153, 4.334, 8.023], [2.554, 3.093, 11.443], [5.995, 3.208, 6.014], [0.04, 7.7, 5.559], [4.352, 5.691, 7.164], [1.868, 7.735, 12.339], [7.71, 8.43, 11.77], [7.597, 3.036, 5.908], [9.241, 5.176, 5.67], [2.944, 10.253, 9.102], [1.006, 3.521, 11.215], [4.247, 5.607, 13.365], [9.753, 3.099, 7.38], [7.692, 6.898, 9.536], [5.626, 4.54, 5.149], [3.855, 8.33, 7.464], [4.02, 8.399, 5.834], [4.667, 7.1, 5.098], [5.421, 1.825, 5.41], [1.115, 1.322, 7.59], [5.332, 10.434, 10.281], [2.792, 3.655, 7.425], [5.012, 0.698, 7.76], [2.661, 8.774, 8.486], [3.067, 4.83, 5.029], [3.331, 0.342, 12.037], [8.626, 5.834, 8.725], [3.164, 6.512, 14.271], [3.015, 2.841, 17.538], [2.082, 1.823, 22.517], [4.048, 5.315, 16.611], [3.988, 9.478, 18.425], [5.584, 8.188, 18.817], [7.332, 8.221, 22.09], [2.08, 5.635, 20.994], [0.331, 8.222, 22.092], [0.332, 2.97, 22.092], [7.332, 6.748, 20.702], [8.98, 0.247, 18.82], [0.331, 9.472, 20.507], [9.591, 4.692, 16.409], [0.332, 1.499, 20.702], [5.582, 7.076, 22.516], [0.332, 4.222, 20.509], [5.382, 6.781, 17.358], [9.079, 9.515, 22.463], [0.413, 6.607, 17.333], [0.311, 2.485, 17.818], [6.989, 5.436, 16.78], [9.08, 1.823, 22.516], [8.416, 10.004, 13.809], [3.832, 8.221, 22.093], [7.33, 1.498, 20.702], [3.302, 3.436, 15.537], [5.58, 5.634, 20.994], [5.8, 5.805, 13.817], [4.01, 0.35, 16.949], [5.578, 5.504, 18.9], [5.301, 2.795, 15.675], [2.081, 7.074, 22.518], [3.535, 7.861, 17.26], [5.58, 0.385, 20.991], [9.081, 7.074, 22.517], [7.429, 0.132, 16.662], [2.141, 5.339, 18.724], [3.829, 4.22, 20.511], [7.342, 9.32, 18.375], [7.331, 9.472, 20.506], [2.199, 6.49, 16.471], [3.829, 9.471, 20.508], [9.822, 2.108, 15.141], [2.079, 9.516, 22.466], [2.08, 0.386, 20.992], [0.331, 6.749, 20.703], [9.081, 0.386, 20.991], [5.581, 1.825, 22.516], [5.58, 4.266, 22.468], [0.295, -0.011, 16.708], [9.013, 5.234, 18.813], [7.331, 2.97, 22.092], [3.831, 1.498, 20.703], [5.694, 0.21, 18.836], [3.831, 6.747, 20.706], [7.329, 4.222, 20.509], [2.078, 4.265, 22.469], [7.164, 4.186, 18.439], [9.081, 5.635, 20.993], [5.797, 1.558, 17.18], [5.543, 2.968, 18.521], [1.324, 7.853, 15.053], [10.101, 4.026, 14.592], [1.993, 1.21, 17.171], [9.08, 4.264, 22.465], [7.711, 2.641, 17.301], [9.29, 1.38, 16.96], [5.582, 9.516, 22.465], [0.392, 4.531, 18.128], [8.874, 6.603, 16.808], [3.831, 2.97, 22.093], [2.084, 0.976, 10.674], [7.796, 6.224, 13.589], [2.107, -0.142, 18.78], [3.899, 4.222, 18.554], [8.635, 7.291, 14.994], [2.25, 1.758, 15.244], [8.162, 4.267, 14.179], [6.009, 10.263, 12.737], [8.991, 8.204, 18.086], [0.072, 3.031, 12.424], [7.779, 9.078, 15.348], [0.068, 9.426, 18.491], [0.693, 0.102, 13.878], [7.76, 3.194, 11.715], [6.466, 4.299, 15.16], [1.571, 4.56, 15.934]]}, "run_times": ["melt and quench of 2 cells with the learned potential PET-MAD, 64 runs (160 atoms): 1,922 to 4,741 s each on 4 vCPUs (AMD EPYC, Intel Xeon).", "r²SCAN relaxation, 128 runs (160 atoms): 96 to 1,049 s each on 16 vCPUs (AMD EPYC, Intel Xeon).", "HSE06 single point, 4 runs (160 atoms): 416 to 700 s each on 16 vCPUs (AMD EPYC, Intel Xeon)."]}